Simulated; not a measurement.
{"series": "A radical breaks one of a surface atom's bonds (the etchant: X; the surface: Ge(111), with one H on each top Ge atom; the site: 1; the bond: to *Ge (a back bond); the atom's end groups: X; the atom's bonds to the solid: 3; the atom that the radical attacks: the reacting one)", "what_changes": "the halogen X", "about": "These values are gathered from the members' own records, and the series may have further members that aren't given here. A pair of members is compared in the methods that have both. The methods disagree on it if two put it in opposite orders, each by more than any stated margin, and it's otherwise too close to tell if one is within that margin. Signs are counted likewise. A percentage is null where the mean size is within the margin. Agreement between methods doesn't show that they're right.", "quantities": [{"quantity": "the reaction energy, in eV", "methods_and_checks": ["Plane-wave PAW DFT on slabs in the DFT code, with no zero-point terms. A learned potential proposed the structures, r²SCAN+rVV10 converged them, and any other method is a single point on those. For five abstractions of H from silanes and germane by H or Br atoms in the gas, whose measured activation energies are 0.03 to 0.22 eV, r²SCAN+rVV10 and HSE06-D3(BJ) gave no barrier, and CCSD(T) on r²SCAN+rVV10's paths was 67% too low, so all missed our mark. The highest step of one atom's removal didn't predict the measured activation energies of eight whole etches of Si and SiO₂, and missed our mark. Three of those, all by halogens or their atoms, had a stage for which no path to a stable product was found, and the other five were off by 0.8 eV on average (about 80%). RPBE has no dispersion term, so can put a state that dispersion binds, as it does a large adsorbed molecule, far too high. The methods' agreement is therefore also counted without it."], "members": [{"member": "Cl", "note": "Its own record lists a doubt. One of its states has partly filled levels, and so no true spin state. It's to the lowest product found, which is at another bond or site than the path.", "r²SCAN+rVV10": -1.23, "HSE06-D3(BJ)": -1.15, "rev-vdW-DF2": -1.34, "RPBE": -0.81}, {"member": "Br", "note": "Its own record lists a doubt. One of its states has partly filled levels, and so no true spin state.", "r²SCAN+rVV10": -0.65, "HSE06-D3(BJ)": -0.59, "rev-vdW-DF2": -0.77, "RPBE": -0.2}], "agreement": {"margin": 0.03, "all methods but RPBE": {"on_each_member's_sign": {"agree": 2, "disagree": 0}, "on_each_pair's_order": {"agree": 1, "disagree": 0}}, "all methods": {"on_each_member's_sign": {"agree": 2, "disagree": 0}, "on_each_pair's_order": {"agree": 1, "disagree": 0}}, "HSE06-D3(BJ) against r²SCAN+rVV10": {"on_each_member's_sign": {"agree": 2, "disagree": 0}, "on_each_pair's_order": {"agree": 1, "disagree": 0}, "mean_difference": 0.07, "mean_absolute_difference_as_percent_of_the_mean_size": 7.4, "mean_absolute_difference_in_changes_between_members_as_percent_of_their_mean_size": 3.4}, "rev-vdW-DF2 against r²SCAN+rVV10": {"on_each_member's_sign": {"agree": 2, "disagree": 0}, "on_each_pair's_order": {"agree": 1, "disagree": 0}, "mean_difference": -0.115, "mean_absolute_difference_as_percent_of_the_mean_size": 12.2, "mean_absolute_difference_in_changes_between_members_as_percent_of_their_mean_size": 1.7}, "RPBE against r²SCAN+rVV10": {"on_each_member's_sign": {"agree": 2, "disagree": 0}, "on_each_pair's_order": {"agree": 1, "disagree": 0}, "mean_difference": 0.435, "mean_absolute_difference_as_percent_of_the_mean_size": 46.3, "mean_absolute_difference_in_changes_between_members_as_percent_of_their_mean_size": 5.2}}}]}